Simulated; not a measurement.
{"formula": "Cs2Sn(IO3)6", "space_group": "R-3", "property": "refractive index and optical absorption", "method": {"name": "r²SCAN by independent particles, moved to HSE06's gap, without excitons, local fields, phonons or spin–orbit coupling", "program": "dft", "known_error": "In our tests on 54 crystals with direct gaps over 1.2 eV, it missed the refractive index measured below the gap by 3% on average, while Abbe numbers were about a quarter too high, and absorption near the edge was often only half the measured."}, "notes": ["If p, d or f levels of I form a band edge, spin–orbit coupling mixes them, which can brighten a weak or forbidden transition, though not one that parity forbids.", "Coordinates of k are in the reciprocal axes of the conventional cell.", "The remaining notes are on the crystal's structure and ground state.", "The gap in r²SCAN is typically 20 to 30% too narrow, by our tests."], "structure": {"cell": {"a": 11.768, "c": 11.804}, "sites": [["Cs", "6c", 0, 0, 0.3385], ["Sn", "3a", 0, 0, 0], ["I", "18f", 0.0227, 0.4065, 0.7766], ["O", "18f", 0.0348, 0.5738, 0.3598], ["O", "18f", 0.0557, 0.1544, 0.1094], ["O", "18f", 0.0594, 0.5375, 0.13]], "relaxed_in": "r²SCAN", "starting_structure": "a calculated one from the Materials Cloud three-dimensional crystals database, as copied in the data set Massive Atomic Diversity"}, "values": {"refractive_index_at_long_wavelengths": 1.94, "electronic_permittivity": 3.76, "refractive_index_at_589_nm": 1.99, "refractive_index_at_589_nm_by_polarisation": {"across c": 1.96, "along c": 2.06}, "birefringence_at_long_wavelengths": 0.093, "birefringence_at_589_nm": 0.1, "abbe_number": 25, "onset_of_direct_absorption_at_1_per_μm_eV": 4.74, "onset_above_band_gap_eV": 0.13, "onset_of_direct_absorption_at_10_per_μm_eV": 4.79, "direct_absorption_at_589_nm_per_μm": 0, "efficiency_of_an_ideal_solar_cell_0.5_μm_thick_by_direct_absorption_percent": 0.0}, "ground_state": {"method": "r²SCAN", "program": "dft", "energy_above_hull_meV_per_atom": 0, "magnetic_order": "none"}, "notes_on_the_results": {"notes": ["Every transition is moved up by 0.87 eV, which makes the least direct gap 4.72 eV, as in HSE06. The band gap in HSE06 is 4.61 eV, and without phonons nothing is absorbed between the two.", "The transition across r²SCAN's least direct gap, at a point near k = (0.17, −0.05, 0.04), is forbidden or nearly so: its Kane energy 2|p|²/m is under 0.01 eV. The first transition at that point whose mean Kane energy is 1 eV or more lies 0.78 eV higher. But absorption is strong just above that gap, so the transition across the least direct gap doesn't describe the edge.", "The polarisations' onsets lie close together: their spread, from where one reaches 1 per μm to where all do, is 0.01 eV.", "Up to 12 eV, the mean ε₂, smoothed, has peaks of 4.3 at 5.5 eV, 4.5 at 6.7 eV and 2.9 at 8.9 eV.", "The onsets share the error of HSE06's gap. In our tests on crystals other than halides to which it gave 4 to 6 eV, HSE06 missed 14 measured band gaps by 0.4 eV on average, nearly always too narrow, and 28 edges of absorption by as much, either way."]}, "run_times": {"this_property": ["HSE06 single point with band energies (27 atoms, 3×3×3 k-mesh, bands at 5 k-points): 50 s on 16 vCPUs (AMD EPYC).", "r²SCAN single point with independent-particle optics (27 atoms, 54 k-points, 94 empty bands): 18 min on 4 vCPUs (AMD EPYC).", "r²SCAN single point with independent-particle optics (27 atoms, 54 k-points, 1 k-point for the optics, 52 empty bands): 29 s on 16 vCPUs (AMD EPYC).", "Together these used 92 vCPU-minutes."]}}